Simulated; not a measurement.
{"formula": "FeCr2S4", "space_group": "C2/m", "property": "lattice thermal conductivity", "of": {"temperature_K": 300}, "method": {"name": "harmonic phonons by finite displacements in r²SCAN", "program": "The DFT code for the forces and phonopy 4.13 for the interpolation, with our own scripts for the force constants and sums"}, "notes": ["The electrons are smeared by 0.15 eV, which weakens any anomaly that comes from the Fermi surface.", "The k-points can move a metal's low modes far: in our tests a denser mesh raised one by half in one metal, and made a large imaginary one real in another.", "r²SCAN can invent an imaginary mode in a magnetic metal: in our test it gave a stable ferromagnet (hcp Co) a large one, in two programs.", "Wavevectors q are in the reciprocal axes of the conventional cell.", "The remaining notes are on the crystal's structure and ground state.", "A real form can lie above another if it is made at high pressure or temperature. DFT can also misrank two forms, as r²SCAN puts rutile above anatase, and hcp Co above bcc.", "r²SCAN's large moments can open a gap in a chalcogenide or pnictide of Fe, Co or Ni that is really a metal, as FeSe is, though a real gap may also be over twice as wide.", "r²SCAN can choose the wrong magnetic order, or give one to a crystal that really has none."], "caution": "Some of these results are doubtful; see the notes after them.", "structure": {"cell": {"a": 12.849, "b": 3.458, "c": 6.03, "beta": 118.29}, "sites": [["Fe", "2a", 0, 0, 0], ["Cr", "4i", 0.2609, 0, 0.2715], ["S", "4i", 0.1299, 0, 0.4519], ["S", "4i", 0.366, 0, 0.0291]], "relaxed_in": "r²SCAN", "starting_structure": "a calculated one from the Materials Project"}, "values": {"conductivity_W_per_m_K": null}, "ground_state": {"method": "r²SCAN", "program": "dft", "energy_above_hull_meV_per_atom": 30, "magnetic_order": "ferrimagnetic", "kind_of_order_is_decided_in_this_method": false}, "notes_on_the_results": {"notes": ["No conductivity was calculated, since the Boltzmann equation needs every phonon to be real.", "Harmonic force constants are symmetric, but those from this crystal's frozen waves depart from that by up to 3.7 eV/Å², where under 0.01 is usual. So the waves' forces are unsound, perhaps because the electrons didn't keep one state as the atoms moved, and they don't show whether the crystal would distort. None of the spectrum's numbers counts as a value.", "The imaginary modes weren't calculated again with more k-points, although too few can make one where the bands are steep.", "There are imaginary modes at 2 of the 6 wavevectors that were calculated. The lowest calculated mode is 314i cm⁻¹ at q = (1/2, 1/2, 1/2). It has 75% of its kinetic energy on Cr and 25% on S. Cr moves furthest.", "The remaining notes are on the crystal's structure and ground state.", "The crystal lies 30 meV per atom above another structure of this formula, a measured one (COD 9012149) in space group Fd-3m.", "The magnetic order is undecided, since the lowest states are too close to rank with confidence.", "The gap depends on the order: in r²SCAN and on the same k-points, another state, with opposed spins and no net moment, has a gap of 0.50 eV."], "on_the_method": {"known_error": "This calculation's forces are unsound, so the errors that the method had in our tests don't apply to it."}}, "run_times": {"this_property": ["r²SCAN single point, 65 runs (spin-polarised): from 65 s (7 atoms, 768 k-points) to 5.3 min (14 atoms, 384 k-points) on 16 vCPUs (AMD EPYC), summing to 3.1 h.", "phonopy, phonon spectrum and thermal properties from given force constants (7 atoms): 2 s on 4 vCPUs (Intel Xeon).", "phonopy, phonon density of states from given force constants (7 atoms): 2 s on 4 vCPUs (Intel Xeon).", "Together these used 50 vCPU-hours."]}}